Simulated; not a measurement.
{"formula": "Ta2NbO7F", "space_group": "Cmmm", "property": "surface energy and band edges", "of": {"face": "(1 0 0)", "termination": "2 O, with Ta2NbO3F at 1.23 Å beneath it as cut"}, "method": {"name": "r²SCAN on a slab, with HSE06 for the band edges that are marked so", "program": "dft", "known_error": "In our tests on ten faces, ionisation energies were on average 0.4 eV off in HSE06 and 0.8 in r²SCAN, and up to 1.1 and 1.7 too low (MgO), and seven faces' affinities 0.3 and 0.4 eV off on average, and up to 0.9 and 1.2; the surface energy is untested."}, "notes": ["The band edges are the crystal's own, and leave out the face's states in the gap.", "The cut breaks 9.7 Ta–O (2.07 Å) bonds per nm², for the two new faces together.", "The slab is bare and stoichiometric. A learned potential (PET-OMat) chose its cut and starting positions, from which r²SCAN relaxed it, with its middle held. A reconstruction may have been missed.", "The values leave out spin–orbit coupling.", "The remaining notes are on the crystal's structure and ground state.", "The gap in r²SCAN is typically 20 to 30% too narrow, by our tests."], "caution": "Some of these results are doubtful; see the notes after them.", "structure": {"cell": {"a": 6.445, "b": 10.713, "c": 3.842}, "sites": [["Ta", "4i", 0, 0.3019, 0], ["Nb", "2a", 0, 0, 0], ["O", "2d", 0, 0, 0.5], ["O", "4j", 0, 0.3147, 0.5], ["O", "8p", 0.1913, 0.1464, 0], ["F", "2b", 0.5, 0, 0]], "relaxed_in": "r²SCAN", "starting_structure": "a calculated one, made by putting other elements into a structure from the Materials Project or the Crystallography Open Database and relaxing it with the learned potential PET-OMat", "slab": {"atoms": 66, "thickness_A": 19.3, "surface_cell": {"a": 3.84, "b": 10.71, "gamma": 90.0}}}, "values": {"surface_energy_J_per_m2": 0.62, "ionisation_energy_eV": 7.6, "electron_affinity_eV": 5.32, "ionisation_energy_hse06_eV": 8.35, "electron_affinity_hse06_eV": 5.14, "gap_at_face_eV": 2.11, "filled_surface_states_above_valence_top_eV": 0.16, "tensile_surface_stress_averaged_over_directions_N_per_m": 4.2, "outer_atoms_move_out_from_slab_middle_A": {"O": -0.03}}, "ground_state": {"method": "r²SCAN", "program": "dft", "energy_above_hull_meV_per_atom": 11, "magnetic_order": "none"}, "notes_on_the_results": {"notes": ["Relaxed in a learned potential, the crystal itself gains a little by distorting, which may have lowered this surface energy by up to 0.03 J/m²."]}, "run_times": {"this_property": ["The learned potential PET-OMat, first guess at the structure, which DFT may not use (11 atoms): 9 s on 4 vCPUs (Intel Xeon).", "The learned potential PET-OMat, screening and relaxations of candidate slabs, 4 runs (at most 128 atoms): from 2.0 min (1 face) to 11 min (13 faces) on 16 vCPUs, summing to 20 min.", "r²SCAN relaxation in a fixed cell, 6 runs (cell with vacuum): from 18 s (44 atoms, 10 k-points, 6 steps) to 40 s (66 atoms, 9 k-points, 10 steps) on 16 vCPUs, summing to 2.7 min.", "r²SCAN single point, 8 runs: from 7 s (11 atoms, 96 k-points) to 82 s (44 atoms, 12 k-points, cell with vacuum) on 4 vCPUs, summing to 4.1 min.", "r²SCAN single point, 8 runs: from 16 s (44 atoms, 12 k-points, cell with vacuum) to 4.2 min (88 atoms, 60 k-points, cell with vacuum) on 16 vCPUs (AMD EPYC), summing to 7.3 min.", "r²SCAN single point with band energies, 3 runs (12 k-points, cell with vacuum): from 34 s (66 atoms, bands at 16 k-points) to 67 s (88 atoms, bands at 21 k-points) on 16 vCPUs (AMD EPYC), summing to 2.3 min.", "r²SCAN single point with band energies, 2 runs (11 atoms, bands at 1 k-point): 10 s (60 k-points) and 11 s (90 k-points) on 4 vCPUs (Intel Xeon).", "HSE06 single point with band energies (11 atoms, 90 k-points, bands at 6 k-points): 19 s on 16 vCPUs (AMD EPYC).", "HSE06 single point, 3 runs (cell with vacuum): from 69 s (44 atoms, 8 k-points) to 2.7 min (44 atoms, 4 k-points) on 16 vCPUs (AMD EPYC), summing to 5.0 min.", "Together these used 10 vCPU-hours.", "These runs were for 4 cuts of its faces together."]}}